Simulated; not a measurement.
{"formula": "MgSiO3", "space_group": "P2_1/c", "property": "Bader charges", "method": {"name": "r²SCAN, with Bader's analysis of the density", "program": "our DFT code", "known_error": "In our tests on over 100 crystals, our DFT code's and VASP's mean charges of an element differed by 0.01 e in the median, and by about 0.3 e at most, in perchlorates, where our DFT code's match a calculation with all the electrons."}, "notes": ["A Bader charge is not an oxidation state: in a salt it's usually smaller, and in an alloy it also counts how the atoms share the space.", "Our own script averages the atoms' charges, and gives any maximum of the density on a bond between two like atoms of a non-metal or metalloid to those atoms.", "The remaining notes are on the crystal's structure and ground state.", "The gap in r²SCAN is typically 20 to 30% too narrow, by our tests."], "values": {"mean_charges_e": {"Mg": 1.77, "Si": 3.32, "O": -1.7}, "mean_basin_volumes_Å3": {"Mg": 4.7, "Si": 2.8, "O": 14.8}}, "structure": {"cell": {"a": 9.375, "b": 8.81, "c": 5.166, "beta": 103.28}, "sites": [["Mg", "4e", 0.2441, 0.0127, 0.4574], ["Mg", "4e", 0.2489, 0.6536, 0.4652], ["Si", "4e", 0.0536, 0.1629, 0.825], ["Si", "4e", 0.4567, 0.159, 0.2527], ["O", "4e", 0.1057, 0.193, 0.1542], ["O", "4e", 0.1239, 0.6604, 0.7474], ["O", "4e", 0.1344, 0.0176, 0.7447], ["O", "4e", 0.3665, 0.6604, 0.1797], ["O", "4e", 0.3769, 0.5009, 0.6979], ["O", "4e", 0.3938, 0.2185, 0.5114]], "relaxed_in": "r²SCAN", "starting_structure": "a measured one from the Crystallography Open Database"}, "ground_state": {"method": "r²SCAN", "program": "our DFT code", "energy_above_hull_meV_per_atom": 0, "magnetic_order": "none"}, "run_times": {"this_property": ["Our DFT code, r²SCAN single point with Bader charges (40 atoms, 96 k-points): 25 s on 16 vCPUs (AMD EPYC)."]}}